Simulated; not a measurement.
{"formula": "HfSnSi2O7", "space_group": "C2", "property": "point defect", "of": {"defect": "Hf vacancy"}, "method": {"name": "r²SCAN supercell at one k-point, searched from several starting structures in PBEsol, corrected for its size, and set against HSE06's band edges", "program": "VASP 6.6.1, with our DFT code for the band edges and the permittivity, and pydefect 0.10.1 for the correction", "known_error": "This sort of defect wasn't checked systematically, but donors' levels deeper than 0.1 eV were 0.4 eV from measured ones on average, and anion vacancies' 0.6 eV, and localised holes were up to 0.8 eV too deep; formation energies were 0.5 eV off for Schottky and Frenkel pairs, nearly all in halides, and a like calculation of neutral oxygen vacancies was 0.8 eV off."}, "notes": ["Charges from +2 to −4 were calculated, in a supercell of 88 atoms whose images lie 10.6 Å apart. There, at one mean-value k-point, away from Γ, VASP relaxed 57 defect structures with PBEsol, and then, with r²SCAN, the best at each charge that the defect held. A relaxation stops, often at its first step in the second functional, once it is predicted to gain under 4 meV more in the first or 8 meV in the second, and that gain is counted. One that runs out of steps may have up to 50 meV left. The size correction (after Kumagai and Oba) uses a static permittivity of 11 to 68 by axis.", "The remaining notes are on the crystal's structure and ground state.", "The gap in r²SCAN is typically 20 to 30% too narrow, by our tests."], "caution": "Some of these results are doubtful; see the notes after them.", "structure": {"cell": {"a": 7.013, "b": 8.667, "c": 4.661, "beta": 100.49}, "sites": [["Hf", "2a", 0, 0, 0], ["Sn", "2a", 0, 0.3931, 0], ["Si", "4c", 0.2111, 0.6812, 0.428], ["O", "2b", 0, 0.6268, 0.5], ["O", "4c", 0.1373, 0.1926, 0.2632], ["O", "4c", 0.1808, 0.8404, 0.2381], ["O", "4c", 0.2081, 0.0447, 0.7575]], "relaxed_in": "r²SCAN", "starting_structure": "a calculated one from the Open Quantum Materials Database"}, "values": {"host_band_gap_eV": 4.16, "stable_charges": [0, -3, -4], "further_charges_may_be_stable": true, "transition_levels": [{"charges": "0/-3", "above_valence_band_eV": 1.67, "below_conduction_band_eV": 2.49}, {"charges": "-3/-4", "above_valence_band_eV": 2.49, "below_conduction_band_eV": 1.67, "kind": "hole localised at the defect"}], "formation_energy_with_fermi_level_at_valence_band_top_eV": {"0": 2.82, "-2": 6.22, "-3": 7.83, "-4": 10.32}, "formation_energy_with_fermi_level_in_mid_gap_eV": 1.58, "growth_for_these_energies": {"favours_the_defect": "most", "chemical_potentials_from_elements_at_0_K_eV": {"Hf": -6.04}, "in_equilibrium_with": ["the phases into which the crystal would decompose, in its place", "elemental Sn", "solid SiO₂ from the Materials Project", "solid SnO₂ from the Materials Project", "solid HfSiO₄ from the Materials Project"]}, "unpaired_electrons": {"0": 0, "-3": 1, "-4": 0}, "capture_of_a_carrier": {"charge_before": -3, "captures": "electron", "zero_phonon_line_eV": 1.67, "relaxation_energy_eV": 0.99, "mean_phonon_energy_meV": 73, "huang_rhys_factor": null, "classical_barrier_to_nonradiative_capture_eV": 0.12, "emission_peak_if_radiative_eV": 0.68, "emission_width_at_300_K_eV": 0.67}}, "ground_state": {"method": "r²SCAN", "program": "our DFT code", "energy_above_hull_meV_per_atom": 97, "magnetic_order": "none"}, "notes_on_the_results": {"notes": ["Aligned by the mean electrostatic potential, HSE06's valence-band top lies 0.46 eV below r²SCAN's, and its conduction-band bottom 0.28 eV above r²SCAN's, whose gap is 3.42 eV with the supercell's settings. These values leave out spin–orbit coupling, which narrows the ground state's gap by 0.04 eV. Unless it is said below, a deep level stays put while those edges move, so its depth changes by that edge's shift.", "The level (0/−3) is where those two charges cross, but the charge −1 may be stable between them, since its hole might trap itself in so polar a crystal, and no distortion that would trap it was calculated. The charge of 0 may not be stable at all, since the state at a charge of −1 may lie lower. At the level (−3/−4) the hole is localised on a single Sn (one with 3 O neighbours). Its energy is taken from the orbital that it empties, in the distorted cell with that orbital filled, since r²SCAN would spread it out, and moves with the valence-band top from r²SCAN to HSE06.", "At a charge of −4, its 6 nearest O (at first 2.04 to 2.19 Å away) move about 0.2 Å outwards. At a charge of 0, its 6 nearest O (at first 2.04 to 2.19 Å away) move by 0.2 to 0.8 Å outwards. At a charge of +2, its 6 nearest O (at first 2.04 to 2.19 Å away) move by 0.3 to 0.6 Å outwards. At a charge of −3 the defect has the localised hole. 51% of its orbital is on one Sn, with 27% in all on three O nearby. The Sn's 3 bonds to O, of 2.06 to 2.29 Å, shorten by between 0.05 and 0.13 Å. The Sn moves 0.23 Å relative to those neighbours.", "At a charge of −2 it or the atoms near it can rearrange, but the best such structure that was found misses being stable by 0.06 eV where it comes nearest: its 6 nearest O (at first 2.04 to 2.19 Å away) move by 0.1 to 0.6 Å outwards.", "These energies put the crystal 97 meV per atom above its competing phases of other formulas, so it is taken as level with them, which narrows the chemical potentials' range or fixes them.", "At a charge of −3 the defect can capture an electron from the conduction-band bottom, which frees 1.67 eV. The atoms then move, by 8.1 amu^½ Å in mass-weighted distance, and give 0.99 eV to phonons, so the emission peaks at 0.68 eV. Of that relaxation, 0.31 eV is the correction for the cell's size, mostly for the ions' polarisation beyond it. The motion and its forces are only those within the cell. By the forces that set off that motion, the phonons' mean energy is 73 meV, and so the Huang–Rhys factor is 14. That makes the band 0.63 eV wide at half its height in the cold, and 0.67 eV at 300 K. The two states' parabolas cross 0.12 eV up, which is the classical barrier to capture without light. Any error in HSE06's gap passes into these energies. Stiff modes rule the phonons' mean energy, and far softer ones the atoms' motion, so that Huang–Rhys factor can't be trusted. The electron is taken from its band's edge, though by this method it first traps itself in this crystal, by 1.31 eV, which would lower the zero-phonon line by as much. In our tests in GaN, this method's emission peaks were 0.15 to 0.9 eV too low.", "At a charge of +2 at least one starting structure didn't settle, or rearranged the whole cell, and is left out. At a charge of −2 or above, the vacancy's holes can bond the anions around it in many ways. So further starting structures brought those anions together, or moved one towards the empty site. The most promising new structures, if any, were also relaxed in r²SCAN, and count where it finds them clearly lower. A still lower one isn't ruled out.", "These further numbers aren't settled. States at a charge of +1 and −1 aren't counted, since this method can't put a further, loosely held hole on the same footing as the trapped first one. If they are counted, then by r²SCAN's own states, at +2, +1, 0, −1, −2, −3 and −4, without the trapped one, the metastable (−1/−2) lies 1.50 eV above the valence-band top, the metastable (+2/+1) lies 1.56 eV above the valence-band top and (0/−2) lies 1.70 eV above the valence-band top.", "At a charge of +2, but for the move of the valence-band top to HSE06's, holes are bound hardly more deeply than in the perfect crystal, if at all, and may lie on the host. So that charge isn't counted. By this method a hole also traps itself in the perfect crystal, by 1.29 eV, so no more than the rest of its depth binds it to the defect. Whether a charge more positive than 0 is stable isn't known, since that turns on an energy that this method can't give.", "These numbers aren't settled, and are only for information. With the Fermi level at the valence-band top, the formation energy came out at −0.15 eV at a charge of +2. Counted from the valence-band top, the runs put the level (+2/0) at 1.49 eV.", "O₂ is taken as no richer than at 1000 K and 1 bar, and all else is at 0 K. With the Fermi level less than 1.58 eV below the conduction-band bottom its energy is below zero, so it would form until it had pushed the Fermi level back. No growth is in equilibrium with so unstable a crystal. Its own atoms' chemical potentials are on average 0.10 eV higher than those that are used, and one element's may be many times that, which would shift the formation energies, but not the levels.", "The size correction reaches 2.3 eV, so the energy at a charge of −4 is less sure. HSE06 often makes so wide a gap too narrow, by a few tenths of an eV or, in the widest, by over 2 eV, so levels may lie further from one edge or both than is given, and one just inside the true gap may be missed. The edges' error also passes into the formation energies of charged states, and of those with a shallow or localised carrier."]}, "run_times": {"this_property": ["Our DFT code, r²SCAN single point (11 atoms, 75 k-points): 14 s on 4 vCPUs (Intel Xeon).", "Our DFT code, HSE06 single point (11 atoms, 36 k-points): 23 s on 16 vCPUs (AMD EPYC).", "Our DFT code, r²SCAN single point with band energies (11 atoms, 196 k-points, bands at 4 k-points): 20 s on 4 vCPUs (Intel Xeon).", "Our DFT code, r²SCAN DFPT Γ-point phonons, permittivity and Born charges with their ground state (11 atoms, 75 k-points, further k-points of its own for the field's response): 23 s on 16 vCPUs (AMD EPYC).", "pydefect, finite-size charge corrections, 57 runs: 2 to 6 s each on 4 vCPUs, summing to 2.7 min.", "Its runs, timed or not, include those on the perfect crystal, and any on an element, but not those behind its hull of competing phases."]}}